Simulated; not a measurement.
{"title": "Si in place of Al, by its depth in AlSb(110)", "sort": "surface segregation", "process": "epitaxy on AlSb from the vapour, or its doping, pretreatment or contamination", "equation": "Si (deep) + Al (shallow) → Si (shallow) + Al (deep)", "surface": "AlSb(110): unreconstructed, and the face of cleavage rather than the usual one of growth. It is clean.", "series": [{"series": "surface segregation, as the crystal changes (dopant: Si; its sublattice: cation sites; face: (110); cover: none)", "what_changes": "the crystal", "here": "AlSb"}, {"series": "surface segregation, as the dopant changes (its sublattice: cation sites; crystal: AlSb; face: (110); cover: none)", "what_changes": "the dopant", "here": "Si"}, {"series": "surface segregation, as its sublattice changes (dopant: Si; crystal: AlSb; face: (110); cover: none)", "what_changes": "its sublattice", "here": "cation sites"}], "method": {"slab": "The slab has 9 atomic layers, and was built at the bulk's r²SCAN+rVV10 lattice constants. Its lowest layer is held, as is the underside's ending of H. The top's reconstruction and cover were chosen, and weren't tested against others. The dopant was relaxed from the lattice's sites, and from those with four neighbours in the lattice also with one bond stretched. No other form, such as an interstitial, was searched for. For this record DFT relaxed all but the 24 held atoms of the slab's 120 (Al₅₃SiSb₅₄H₁₂), in a periodic cell of 13.06 by 12.32 Å at 90° (1.61 nm²) that is 32.5 Å high.", "dft": "Plane-wave PAW DFT in our DFT code, with a cutoff of 510 eV (around which the plane waves fade out), a 2×2 mesh of k-points shifted from Γ by 0.5 and 0.5 of a step, Gaussian smearing of 0.02 eV and a dipole correction. Structures were converged on r²SCAN+rVV10's own forces, to 0.03 eV/Å unless a doubt says otherwise, by our optimiser, in which a learned potential only chooses the next point. Each energy is then a single point with a search for lower electronic states, magnetic ones included. The values in HSE06-D3(BJ), rev-vdW-DF2 and RPBE are such single points on r²SCAN+rVV10's structures, and not those methods' own minima or saddles. RPBE has no dispersion term, so can put a state that dispersion binds, as it does a large adsorbed molecule, far too high. The values on a finer k-mesh are single points on the same structures.", "search": "Each slab was relaxed by DFT from the built lattice, with no search for rebuilt forms, so a lower form may exist.", "warnings": "The optimiser's points go through the program's interface for dynamics, which can warn of a trajectory's energy whenever the search jumps to an unrelated structure. A real change of electronic state at a given structure shows against its single point, and is then listed as a doubt."}, "known_errors": ["This sort of step missed our check against measurements. Against 6 measured segregation enthalpies on Si(001) and Ge(001), r²SCAN+rVV10 was off by 0.29 eV on average (53% of their mean size), and too low in 4. On the same structures the error was 0.30 eV (53%) in HSE06-D3(BJ), 0.26 eV (47%) in rev-vdW-DF2, 0.28 eV (51%) in RPBE. Of 9 differences over 0.3 eV between those cases, r²SCAN+rVV10 had the right sign in 8, and was off by 0.39 eV (72%) on average. The references are all one laboratory's, from growth that may not have reached equilibrium, and no compound was checked.", "On our structures, mostly of non-metals, VASP's single points repeated 133 of r²SCAN+rVV10's barriers to 0.008 eV on average (1% of their mean size), and 159 reaction energies to 0.012 eV (1%). A finer k-mesh moved such values by under 0.01 eV on average (under 1%), and by 0.17 eV at most.", "Segregation energies can depend more on the k-mesh than that average, where the dopant gives a carrier. A dopant can also give its carrier to the surface's own states, and its energy then needn't have levelled off by the deep reference's layer.", "Energies are electronic ones, extrapolated to no smearing, with no zero-point, thermal or entropy terms and no spin–orbit coupling. They hold for this slab and coverage, and the slab's size wasn't varied for this case."], "values": [{"quantity": "segregation energy to the top atomic layer", "definition": "The neutral slab's energy with the Si atom there, less that with it in the sixth atomic layer, so it's negative where the shallower site is favoured. There is one Si atom to 161 Å² of the face, so neither state is the dilute bulk's.", "eV": {"r²SCAN+rVV10": -0.75, "HSE06-D3(BJ)": -0.83, "rev-vdW-DF2": -0.56, "RPBE": -0.57, "r²SCAN+rVV10 on a finer k-mesh": -0.68}, "agreement": "The slab's 3 methods with dispersion agree on the sign, and span 0.27 eV, or 36% of r²SCAN+rVV10's value. RPBE, without dispersion, has the same sign as r²SCAN+rVV10."}, {"quantity": "segregation energy to the second atomic layer", "definition": "As for the value before, at this site.", "eV": {"r²SCAN+rVV10": -0.36, "HSE06-D3(BJ)": -0.4, "rev-vdW-DF2": -0.3, "RPBE": -0.32, "r²SCAN+rVV10 on a finer k-mesh": -0.29}, "agreement": "The slab's 3 methods with dispersion agree on the sign, and span 0.10 eV, or 28% of r²SCAN+rVV10's value. RPBE, without dispersion, has the same sign as r²SCAN+rVV10."}, {"quantity": "segregation energy to the third atomic layer", "definition": "As for the value before, at this site.", "eV": {"r²SCAN+rVV10": -0.34, "HSE06-D3(BJ)": -0.37, "rev-vdW-DF2": -0.28, "RPBE": -0.33, "r²SCAN+rVV10 on a finer k-mesh": -0.25}, "agreement": "The slab's 3 methods with dispersion agree on the sign, and span 0.09 eV, or 26% of r²SCAN+rVV10's value. RPBE, without dispersion, has the same sign as r²SCAN+rVV10."}, {"quantity": "segregation energy to the fourth atomic layer", "definition": "As for the value before, at this site.", "eV": {"r²SCAN+rVV10": -0.18, "HSE06-D3(BJ)": -0.22, "rev-vdW-DF2": -0.14, "RPBE": -0.18, "r²SCAN+rVV10 on a finer k-mesh": -0.12}, "agreement": "The slab's 3 methods with dispersion agree on the sign, and span 0.08 eV, or 44% of r²SCAN+rVV10's value. RPBE, without dispersion, has the same sign as r²SCAN+rVV10."}], "notes": ["HSE06-D3(BJ)'s values are less sure, since the program warned of the state “Si in the second atomic layer”, the state “Si in the fourth atomic layer” and the state “Si in the sixth atomic layer” (gap may close).", "RPBE's values are less sure, since the program warned of the state “Si in the second atomic layer” (unconfirmed state).", "r²SCAN+rVV10 on a finer k-mesh's values are less sure, since the program warned of the state “Si in the second atomic layer” and the state “Si in the fourth atomic layer” (unconfirmed state)."], "states": {"about": "All of these are r²SCAN+rVV10's, unless a key names another method. An atom's number is its place in the cell, and a bonded neighbour is any atom within about 1.3 times the sum of the covalent radii, which at a saddle can be a mere contact. Atoms' moments are Hirshfeld's. A slab's gap and edges are those of the whole thin slab at its k-points, surface states and underside included, so they aren't the material's own. Those points omit Γ, so they can overstate even the slab's gap, and serve only to compare states. The dipole is the whole cell's, and is positive where its positive end is on top.", "each": [{"state": "Si in the top atomic layer", "formula": "Al₅₃SiSb₅₄H₁₂", "forms_relaxed_by_dft": 1, "bonded_neighbours_Å": {"Si8": "Sb20 2.58, Sb5 2.60, Sb4 2.60"}, "bader_charges_e": {"Si8": 0.08}, "moments_muB": {"cell": 1.0, "Si8": 0.58}, "gap_eV": {"r²SCAN+rVV10": 0.97, "HSE06-D3(BJ)": 1.24}, "band_edges_from_the_vacuum_eV": {"r²SCAN+rVV10": {"highest_filled": -4.96, "lowest_empty": -3.99}, "HSE06-D3(BJ)": {"highest_filled": -5.08, "lowest_empty": -3.84}}, "dipole_e_Å": 0.1, "positions_Å": "Sb4 2.27 4.44 25.03; Sb5 6.44 4.44 25.03; Si8 4.35 5.91 24.53; Sb20 4.35 7.60 22.58"}, {"state": "Si in the second atomic layer", "formula": "Al₅₃SiSb₅₄H₁₂", "forms_relaxed_by_dft": 2, "bonded_neighbours_Å": {"Si16": "Sb4 2.58, Sb28 2.62, Sb13 2.62, Sb14 2.62"}, "bader_charges_e": {"Si16": 0.19}, "moments_muB": {"cell": 1.0, "Al7": 0.11}, "gap_eV": {"r²SCAN+rVV10": 0.29, "HSE06-D3(BJ)": 0.35}, "band_edges_from_the_vacuum_eV": {"r²SCAN+rVV10": {"highest_filled": -4.25, "lowest_empty": -3.96}, "HSE06-D3(BJ)": {"highest_filled": -4.15, "lowest_empty": -3.8}}, "dipole_e_Å": 0.09, "positions_Å": "Sb4 2.17 4.21 24.88; Sb13 0.01 1.50 22.56; Sb14 4.34 1.49 22.56; Si16 2.18 2.98 22.61; Sb28 2.17 4.50 20.48"}, {"state": "Si in the third atomic layer", "formula": "Al₅₃SiSb₅₄H₁₂", "forms_relaxed_by_dft": 2, "bonded_neighbours_Å": {"Si32": "Sb20 2.60, Sb44 2.63, Sb29 2.63, Sb28 2.63"}, "bader_charges_e": {"Si32": 0.19}, "moments_muB": {"cell": 1.0, "Al8": 0.2}, "gap_eV": {"r²SCAN+rVV10": 0.35, "HSE06-D3(BJ)": 0.42}, "band_edges_from_the_vacuum_eV": {"r²SCAN+rVV10": {"highest_filled": -4.42, "lowest_empty": -4.07}, "HSE06-D3(BJ)": {"highest_filled": -4.34, "lowest_empty": -3.93}}, "dipole_e_Å": -0.07, "positions_Å": "Sb20 4.35 7.55 22.55; Sb28 2.22 4.55 20.52; Sb29 6.49 4.55 20.52; Si32 4.35 6.08 20.41; Sb44 4.35 7.60 18.27"}, {"state": "Si in the fourth atomic layer", "formula": "Al₅₃SiSb₅₄H₁₂", "forms_relaxed_by_dft": 2, "bonded_neighbours_Å": {"Si40": "Sb28 2.62, Sb38 2.62, Sb37 2.62, Sb52 2.62"}, "bader_charges_e": {"Si40": 0.2}, "moments_muB": {"cell": 1.0}, "gap_eV": {"r²SCAN+rVV10": 0.25, "HSE06-D3(BJ)": 0.31}, "band_edges_from_the_vacuum_eV": {"r²SCAN+rVV10": {"highest_filled": -4.3, "lowest_empty": -4.06}, "HSE06-D3(BJ)": {"highest_filled": -4.21, "lowest_empty": -3.91}}, "dipole_e_Å": -0.23, "positions_Å": "Sb28 2.18 4.48 20.45; Sb37 0.04 1.49 18.27; Sb38 4.32 1.49 18.27; Si40 2.18 3.00 18.29; Sb52 2.18 4.51 16.14"}, {"state": "Si in the sixth atomic layer", "formula": "Al₅₃SiSb₅₄H₁₂", "forms_relaxed_by_dft": 2, "bonded_neighbours_Å": {"Si64": "Sb52 2.64, Sb61 2.64, Sb62 2.64, Sb76 2.65"}, "bader_charges_e": {"Si64": 0.18}, "moments_muB": {"cell": 1.0}, "gap_eV": {"r²SCAN+rVV10": 0.09, "HSE06-D3(BJ)": 0.09}, "dipole_e_Å": -0.34, "positions_Å": "Sb52 2.18 4.51 16.08; Sb61 0.02 1.47 13.94; Sb62 4.33 1.47 13.94; Si64 2.18 2.99 13.92; Sb76 2.18 4.52 11.75"}]}, "run_times": ["r²SCAN+rVV10 relaxation in our DFT code, with the learned potential PET-MAD choosing the steps, 9 runs (120 atoms): 297 to 2,122 s each on 32 vCPUs (AMD EPYC, Intel Xeon).", "r²SCAN+rVV10 single point in our DFT code, with a search for lower electronic states, 9 runs (120 atoms): 168 to 578 s each on 32 vCPUs (AMD EPYC, Intel Xeon).", "rev-vdW-DF2 single point in our DFT code, with a search for lower electronic states, 5 runs (120 atoms): 98 to 521 s each on 32 vCPUs (AMD EPYC, Intel Xeon).", "RPBE single point in our DFT code, with a search for lower electronic states, 5 runs (120 atoms): 86 to 432 s each on 32 vCPUs (AMD EPYC, Intel Xeon).", "HSE06-D3(BJ) single point in our DFT code, with a search for lower electronic states, 5 runs (120 atoms): 676 to 1,707 s each on 32 vCPUs (AMD EPYC, Intel Xeon).", "r²SCAN+rVV10 single point in our DFT code, with a search for lower electronic states, 5 runs (120 atoms): 456 to 1,159 s each on 60 vCPUs (AMD EPYC)."]}